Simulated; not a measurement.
{"step": "Al(CH3)F* → Al(CH3)* + F*", "face": "Mo(111)", "about": "Part of a network of reactions for the thermal atomic layer deposition of Mo on itself. The slab was cut from the crystal at rev-vdW-DF2's lattice (a = 3.149 Å), and is 9.7 Å thick, with its lowest 50% of atoms held. In rev-vdW-DF2 its surface energy is 8% above that of the lowest face that was tried, (110). In rev-vdW-DF2's tests of this slab with Cl, CO and an adatom, a finer k-mesh than the energies' moved an energy of adsorption by up to 0.03 eV (1.5%), a wider cell (where the site was the same) by 0.010 eV (0.6%), and more held layers by 0.06 eV (3.7%), where the percentages are of those energies' mean size.", "method": "Plane-wave PAW DFT in our DFT code. rev-vdW-DF2 made the structures and vibrations, from starts that learned potentials proposed, and r²SCAN+rVV10, optB88-vdW and RPBE are single points on those structures. optB88-vdW is close kin to rev-vdW-DF2, so their agreement shows little, and RPBE has no dispersion, so it binds large fragments too weakly. A star marks what is adsorbed. Each fragment is alone in its cell on a clean face, where a film that grows is crowded and rough. Energies are electronic, with no zero-point energy unless they say so. The slab is Mo84, with its lowest 42 atoms held, in a cell of 1.20 nm² by 27.5 Å, with a dipole correction. Its k-mesh is 2×2 shifted for structures and 3×3 shifted for energies, which are extrapolated from a Gaussian smearing of 0.2 eV. Each energy had a search for lower electronic states. rev-vdW-DF2's also tested for a magnet, and the other methods have spin only where it found one. Wavenumbers are with the slab held still, so by the reduced mass the stretch of a bond to one of its atoms is too low, by up to about half where that atom is much the lighter. Reactants and products are each at their lowest found, and apart, from runs that aren't among those timed here. Atoms count as bonded within 1.22 times the sum of their covalent radii plus 0.1 Å, and hollows of different stacking aren't told apart.", "search": "The learned potential PET-MAD began 18 scans and 40 guesses with the bonds half made, and refined the lowest, which it also tried at 24 other places. Another learned potential climbed from 32 copies of the lowest tops. DFT tried 3 of the lowest paths, and a lower one may exist. Moves between sites and conformers are taken to be faster than the step. One calculator jumped between all these structures, which is the likely cause of any warning on its trajectory's energy.", "known_errors": ["Against 15 barriers of small molecules on Ru, Rh, Ir and NiAl, derived from measurements (three are those of functionals that match molecular beams, one of them RPBE), the mean absolute error was 0.41 eV (46% of the mean size) in rev-vdW-DF2, 0.50 (55%) in r²SCAN+rVV10, 0.35 (39%) in optB88-vdW and 0.16 (18%) in RPBE. On average rev-vdW-DF2 put the 7 from the gas 0.56 eV (77%) too low, the 5 splittings on the surface 0.29 eV (31%) too low and the 3 recombinations 0.28 eV (22%) too high. In rev-vdW-DF2, 29 differences between them of over 0.2 eV (0.87 on average) were 58% off, and 86% had the right sign. So rev-vdW-DF2 missed our pass mark (0.2 eV and 25%, with differences under 50% off and 85% right in sign). RPBE met it. Trends between faces are barely tested. No measured case had a halogen, a precursor or a large ligand, or was on Mo or a silicide.", "In all 26 whole reactions that were checked against tabulated enthalpies (of metal halides, carbonyls and RuO₄), all four methods put the way from the gaseous precursor to the film too far uphill, by a mean 1.6 to 1.9 eV a molecule (47% to 57% of the mean size). Their spread doesn't show this error, and how it's shared among the steps is unknown.", "A random 162 steps were searched again on PET-MAD alone, about three times as hard and from another seed. In rev-vdW-DF2 its top was over 0.1 eV lower (about 14% of a typical barrier) in 24, and that much higher in 11. Only 10 of the lower ones were converged saddles that lead to the products, and those were at most 0.5 eV lower.", "As a test of the program alone, VASP made r²SCAN+rVV10 single points on the same structures for 1099 steps of smaller fragments without spin. Its barriers differed from our DFT code's by a mean 0.004 eV (0.6% of their mean size), and by at most 0.03."], "outcome": "The top is a saddle that was converged on DFT's forces, with a negative curvature along its mode. DFT relaxations from its two sides gave the structures before and after it. Those could stop at 0.05 eV/Å, so either may be a shelf and no true minimum.", "top_above_the_reactants_eV": {"rev-vdW-DF2": 0.58, "r²SCAN+rVV10": 0.65, "optB88-vdW": 0.59, "RPBE": 0.49, "range": "0.16 eV, 28% of their mean size (0.07 eV without RPBE)"}, "reaction_energy_eV": {"rev-vdW-DF2": 0.38, "r²SCAN+rVV10": 0.47, "optB88-vdW": 0.39, "RPBE": 0.23, "range": "0.24 eV, 65% of their mean size (0.09 eV without RPBE)", "signs": "agree"}, "rates": {"about": "By transition-state theory, at kT/h over the highest in free energy of the top and the two sides, with no tunnelling, diffusion or count of equivalent paths. Where two fragments meet, a constant is per site, and is to be multiplied by both coverages. The adsorbate's atoms vibrate harmonically on a rigid slab, with imaginary modes and those under 50 cm⁻¹ raised to that, which understates the entropy of what is loosely bound.", "°C": [200, 300, 400], "forward": {"rev-vdW-DF2_zero_point_change_to_the_top_eV": -0.03, "rev-vdW-DF2_prefactor_over_the_top_at_300_°C_per_s": "7.6e+12", "log10_rate_constant_per_s": {"rev-vdW-DF2": [7.0, 8.0, 8.8], "r²SCAN+rVV10": [6.2, 7.4, 8.3], "optB88-vdW": [6.9, 8.0, 8.7], "RPBE": [7.9, 8.8, 9.4], "range": [1.7, 1.4, 1.1], "range_without_RPBE": [0.8, 0.6, 0.5]}}, "backward": {"rev-vdW-DF2_zero_point_change_to_the_top_eV": -0.01, "rev-vdW-DF2_prefactor_over_the_top_at_300_°C_per_s": "1.9e+12", "log10_rate_constant_per_s": {"rev-vdW-DF2": [10.3, 10.6, 10.9], "r²SCAN+rVV10": [10.5, 10.8, 11.0], "optB88-vdW": [10.3, 10.6, 10.9], "RPBE": [9.6, 10.0, 10.4], "range": [0.9, 0.8, 0.6], "range_without_RPBE": [0.2, 0.2, 0.1]}}}, "in_rev-vdW-DF2": {"apart": {"Al(CH3)F*": "Al to 7 Mo; C to 1 Mo; F to 1 Mo", "Al(CH3)*": "Al to 7 Mo; C to 1 Mo", "F*": "F to 1 Mo"}, "along_the_path": {"before": {"eV_against_the_top_on_the_structures_mesh": -0.56, "parting_Al1–F6_Å": 1.81, "bonded": "Al to 7 Mo; C to 1 Mo; F to 1 Mo"}, "top": {"eV_against_the_top_on_the_structures_mesh": 0.0, "parting_Al1–F6_Å": 3.84, "bonded": "Al to 7 Mo; C to 1 Mo; F to 1 Mo"}, "after": {"eV_against_the_top_on_the_structures_mesh": -0.22, "parting_Al1–F6_Å": 4.31, "bonded": "Al to 7 Mo; C to 1 Mo; F to 2 Mo"}}, "at_the_top": {"bonds_to_the_slab_Å": {"Al1–Mo(s)": [2.61, 2.67, 2.75, 2.81, 2.99, 3.05, 3.06], "C2–Mo(s)": [2.3], "F6–Mo(s)": [1.94]}, "own_bonds_Å": {"Al1–C2": 2.18, "C2–H3": 1.11, "C2–H4": 1.11, "C2–H5": 1.1}, "bader_charge_e": -0.41, "bader_charges_e": {"Al1": 0.92, "C2": -0.71, "H3": 0.01, "H4": 0.03, "H5": 0.03, "F6": -0.69}, "work_function_eV": {"clean": 4.27, "with_it": 4.28}, "d_band_centre_of_the_bonded_atoms_when_clean_eV": -0.17, "largest_move_of_a_slab_atom_Å": 0.19, "wavenumbers_cm-1": "88i 90 97 162 181 209 249 270 403 481 494 581 1156 1348 1371 2822 2912 2955", "structure_Å": "Al1 0.00 0.00 0.98; C2 1.67 -0.54 2.28; H3 2.21 -1.51 2.30; H4 0.88 -0.68 3.04; H5 2.32 0.27 2.66; F6 -2.46 -2.85 1.78; Mo(s) -0.06 -0.07 -1.63; Mo(s) 1.61 1.87 -0.70; Mo(s) -2.54 0.41 -0.65; Mo(s) 0.75 -2.44 -0.69; Mo(s) -1.76 -2.03 0.16; Mo(s) -0.90 2.40 0.01; Mo(s) 2.47 -0.54 0.13"}}, "run_times": ["a search for a fragment's poses with the learned potential PET-MAD (90 atoms): 397 s on 16 vCPUs (AMD EPYC).", "a search for a step's saddles with the learned potential PET-MAD (90 atoms): 835 s on 16 vCPUs (Intel Xeon).", "rev-vdW-DF2 search for a saddle and its ends in our DFT code, with the learned potential PET-MAD choosing the steps, 2 runs (90 atoms): 804 to 7,260 s each on 16 vCPUs (AMD EPYC, Intel Xeon).", "rev-vdW-DF2 relaxation of a slab in our DFT code (84 atoms): 71 s on 16 vCPUs (Intel Xeon).", "rev-vdW-DF2 single point on a slab in our DFT code, with a search for lower electronic states, 3 runs (84 to 90 atoms): 73 to 897 s each on 16 vCPUs (AMD EPYC, Intel Xeon).", "r²SCAN+rVV10 single point on a slab in our DFT code, with a search for lower electronic states, 2 runs (84 to 90 atoms): 220 to 291 s each on 16 vCPUs (AMD EPYC).", "optB88-vdW single point on a slab in our DFT code, with a search for lower electronic states, 2 runs (84 to 90 atoms): 70 to 194 s each on 16 vCPUs (AMD EPYC, Intel Xeon).", "RPBE single point on a slab in our DFT code, with a search for lower electronic states, 2 runs (84 to 90 atoms): 80 to 103 s each on 16 vCPUs (AMD EPYC).", "searches for saddles and their ends with a learned potential, and not DFT (90 atoms): 31 s on one shared H100.", "rev-vdW-DF2 force constants of an adsorbate by finite differences in our DFT code (90 atoms): 1,176 s on 16 vCPUs (AMD EPYC)."]}